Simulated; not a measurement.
{"formula": "Gd2O2S", "space_group": "P-3m1", "property": "altermagnetism and spin splitting", "method": {"name": "r²SCAN", "program": "dft", "known_error": "Its classing of a given order agreed with a second analysis for all 137 antiferromagnets in our tests, so it is as sure as the calculated order and structure."}, "notes": ["The remaining notes are on the crystal's structure and ground state.", "The gap in r²SCAN is typically 20 to 30% too narrow, by our tests.", "r²SCAN can choose the wrong magnetic order, or give one to a crystal that really has none."], "structure": {"cell": {"a": 3.854, "c": 6.67}, "sites": [["Gd", "2d", "1/3", "2/3", 0.2816], ["O", "2d", "1/3", "2/3", 0.6288], ["S", "1a", 0, 0, 0]], "relaxed_in": "r²SCAN", "starting_structure": "a measured one from the Crystallography Open Database"}, "values": {"is_altermagnet": false, "largest_spin_moment_within_a_sphere_μB": 6.86}, "measured": ["Measured: ordered moment 6.78 μB (powder, for Gd, 1.8 K, magnetisation plateau above 12 T)."], "ground_state": {"method": "r²SCAN", "program": "dft", "energy_above_hull_meV_per_atom": 0, "magnetic_order": "antiferromagnetic"}, "notes_on_the_results": {"notes": ["In the calculated order, spins are opposed in 2/3 of the Gd–Gd pairs at 3.67 Å and in 2/3 at 3.85 Å. The real crystal's pattern can be another.", "It isn't an altermagnet, since a translation takes one spin's atoms to the other's, which makes the two spins' bands the same at every k-point. None of the orders that were searched is one."]}}